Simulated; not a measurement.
{"formula": "RbW2MoO8", "space_group": "P-3m1", "property": "magnetic ground state among collinear orders", "method": {"name": "r²SCAN+U (U = 3 eV on W and 2.7 eV on Mo)", "program": "dft", "known_error": "On oxides and halides with a U in our tests, it told rightly whether a magnet has a net moment or is an antiferromagnet in 158 of 184, missed measured ordered moments by 0.3 μB on average, and gave an order to 10 of 11 that really have none. Its competing phases and elements may have used any of our builds. Put on one zero, their energies agreed within 0.13 meV per atom in nine of ten, but about one magnetic run in fifty ended in another state."}, "notes": ["The moments are spins alone, and a site's is that within a sphere whose radius is about 0.4 of its atom's shortest bond. That holds only a third to three quarters of a 4d or 5d ion's spin.", "The values with spin–orbit coupling rest on a further run, with no atom moved and the spins started along c. All the others leave it out.", "The gap in r²SCAN+U may be too narrow, but a U on Mo or W can also open a gap in a crystal that is really a metal.", "The nearest spins form triangles, whose three spins can't all be opposed. So a non-collinear order, which this search leaves out, may be lower."], "caution": "Some of these results are doubtful; see the notes after them.", "structure": {"cell": {"a": 5.846, "c": 7.503}, "sites": [["Rb", "1a", 0, 0, 0], ["W", "2d", "1/3", "2/3", 0.2582], ["Mo", "1b", 0, 0, 0.5], ["O", "2d", "1/3", "2/3", 0.0261], ["O", "6i", 0.1657, 0.8343, 0.3335]], "relaxed_in": "r²SCAN+U (U = 3 eV on W and 2.7 eV on Mo)", "starting_structure": "a calculated one from the Alexandria database"}, "values": {"magnetic_order": "antiferromagnetic", "kind_of_order_is_decided_in_this_method": true, "net_moment_μB_per_formula_unit": 0.0, "site_moments_μB": {"Mo": [1.7, -1.7]}, "with_spin_orbit": {"sizes_of_spin_moments_μB": {"Mo": 1.69}}, "without_it_on_the_same_k_points": {"sizes_of_spin_moments_μB": {"Mo": 1.7}}, "list_of_orders": [{"order": "the ground state's order (spins opposed in 2/3 of the Mo–Mo pairs at 5.85 Å and all at 7.50 Å)", "energy_meV_per_magnetic_atom": -6.4}, {"order": "spins opposed in 2/3 of the Mo–Mo pairs at 5.85 Å and none at 7.50 Å", "energy_meV_per_magnetic_atom": -6.3}, {"order": "spins opposed in none of the Mo–Mo pairs at 5.85 Å and all at 7.50 Å", "energy_meV_per_magnetic_atom": -0.1}, {"order": "parallel spins", "energy_meV_per_magnetic_atom": 0}]}, "ground_state": {"method": "r²SCAN+U", "program": "dft", "energy_above_hull_meV_per_atom": 19}, "notes_on_the_results": {"notes": ["By their coarse meshes of k-points, the list's energies can be several meV off.", "Spins are opposed in 2/3 of the Mo–Mo pairs at 5.85 Å and in all at 7.50 Å. The spins form alternating (011) layers, 4.2 Å apart.", "This is the lowest state found from five collinear starts. The list's distances and energies, per Mo, are from rougher runs with fewer k-points, on the structure relaxed from parallel spins. With the full k-points, and relaxed only where that promised a gain, this state lies 6.4 meV per Mo below parallel spins. Relaxing this order promised next to no gain, so its structure is the one to which the parallel start relaxed. The list leaves out the state without moments, which lies at +2577."]}}